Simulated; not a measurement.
{"formula": "NdFeSi2", "space_group": "Cmcm", "property": "altermagnetism and spin splitting", "method": {"name": "r²SCAN", "program": "our DFT code", "known_error": "Its classing of a given order agreed with a second analysis for all 137 antiferromagnets in our tests, so it is as sure as the calculated order and structure."}, "notes": ["In the calculated order, spins are opposed in half of the Fe–Fe pairs at 2.88 Å and in all at 4.04 Å. The real crystal's pattern can be another.", "The class leaves out the moments of the 4f electrons that are held in the core, and so holds only while those have no order of their own.", "The remaining notes are on the crystal's structure and ground state.", "A real form can lie above another if it is made at high pressure or temperature. DFT can also misrank two forms, as r²SCAN puts rutile above anatase, and hcp Co above bcc.", "Nd is calculated as trivalent, with its 4f electrons held in the core, so their moment and levels are left out. Its PAW file is pslibrary's, regenerated with an added f projector that was set by agreement with VASP.", "r²SCAN puts the magnetic metals Cr, Fe and Co too low in energy beside many of their compounds, so one that has been made can seem unstable, most of all where that element is among its competing phases.", "r²SCAN can give a metal moments that are too large, or that the real one lacks, and can choose the wrong order."], "caution": "The crystal's structure or ground state is in some doubt; see the notes after the results.", "structure": {"cell": {"a": 4.12, "b": 17.057, "c": 4.04}, "sites": [["Nd", "4c", 0, 0.1042, 0.25], ["Fe", "4c", 0, 0.7495, 0.25], ["Si", "4c", 0, 0.318, 0.25], ["Si", "4c", 0, 0.4633, 0.25]], "relaxed_in": "r²SCAN", "starting_structure": "a measured one from the Crystallography Open Database"}, "values": {"is_altermagnet_without_4f_moments": false, "largest_spin_moment_within_a_sphere_without_4f_moments_μB": 2.22}, "ground_state": {"method": "r²SCAN", "program": "our DFT code", "energy_above_hull_meV_per_atom": 6, "magnetic_order_without_4f_moments": "antiferromagnetic"}, "repeats": [{"of": "an analysis of altermagnetism", "report": ["VASP calculated it again in r²SCAN, from its magnetic order and with no atom moved. The largest moment in an atom's sphere is 2.22 μB, where it was 2.22.", "Spin symmetry: it isn't an altermagnet, since a translation takes one spin's atoms to the other's, which makes the two spins' bands the same at every k-point. None of the orders that the ground state searched is one.", "The f projector that our DFT code uses for Nd was set by agreement with VASP, so the two codes aren't wholly independent here.", "VASP made no search of its own for magnetic orders."], "run_times": {"this_calculation": ["VASP, r²SCAN single point (16 atoms, 24 k-points, spin-polarised, light settings): 6.4 min on 4 vCPUs (AMD EPYC).", "VASP, r²SCAN single point (16 atoms, 196 k-points, spin-polarised): 75 min on 16 vCPUs (AMD EPYC).", "Together these used 20 vCPU-hours."]}}], "notes_on_the_results": {"notes": ["It isn't an altermagnet, since a translation takes one spin's atoms to the other's, which makes the two spins' bands the same at every k-point. None of the orders that were searched is one.", "The remaining notes are on the crystal's structure and ground state.", "The crystal lies 6 meV per atom above another structure of this formula, one built by analogy with a form of SmFeSi₂, in space group P2_1/m.", "In its magnetic order, a distortion strains the crystal by up to 0.9%, which is averaged out in the structure that is given."]}}